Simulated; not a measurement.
{"formula": "Cu2CoTi3(PO4)6", "space_group": "P1", "property": "electric field gradients and quadrupole couplings", "method": {"name": "r²SCAN+U (U = 3 eV on Cu, 2.3 eV on Co and 1.4 eV on Ti)", "program": "dft", "known_error": "In our tests on 74 crystals, none a known magnet or with a U, 83 quadrupole couplings lay typically 10% from the measured ones, but small ones can be far off, and in four salts with nearly degenerate d orbitals Fe's Mössbauer splittings were mostly 1.6 to 3 times too large."}, "notes": ["The gradients are for atoms at rest. Vzz is the tensor's principal value of largest size. A coupling is the size of eQVzz/h, for the isotope's tabulated quadrupole moment Q (Stone, IAEA, INDC(NDS)-0833, 2021). A site's number counts its element's sites in the structure's order.", "The gradients are those of the magnetic state, whose order, uneven filling of the orbitals or slight distortion can give a site a gradient or an asymmetry that the structure's symmetry forbids. Where it makes a site's atoms differ, the largest is given. An NQR line leaves out the hyperfine field of that order, which would split it.", "The remaining notes are on the crystal's structure and ground state.", "In our tests on ten oxides and oxychlorides of divalent Cu, the gap in r²SCAN with a U missed measured ones by 0.4 eV on average, and was from 1.0 too narrow to 0.4 too wide.", "r²SCAN+U can choose the wrong magnetic order, or give one to a crystal that really has none.", "Where Cu is beyond divalent, the gap and the moments can be false: r²SCAN with a U gave both to LaCuO₃, whose films are paramagnetic metals (Wang et al., arXiv:2504.07369, 2025).", "With a U, an order of the d orbitals can distort a crystal far more than it really does."], "caution": "Some of these results are doubtful; see the notes after them.", "values": {"sites": {"Cu1": {"Vzz_1e21_V_per_m2": -24.7, "asymmetry": 0.47, "Vzz_axis": "at 89° to its shortest bond (to O)", "isotope": "63Cu", "quadrupole_coupling_size_MHz": 132, "highest_NQR_line_MHz": 68.2}, "Cu2": {"Vzz_1e21_V_per_m2": -22.6, "asymmetry": 0.56, "Vzz_axis": "at 84° to its shortest bond (to O)", "isotope": "63Cu", "quadrupole_coupling_size_MHz": 120, "highest_NQR_line_MHz": 63.1}, "Co": {"Vzz_1e21_V_per_m2": 9.49, "asymmetry": 0.2, "isotope": "59Co", "quadrupole_coupling_size_MHz": 96.4, "highest_NQR_line_MHz": 20.6}, "Ti1": {"Vzz_1e21_V_per_m2": -3.39, "asymmetry": 0.64, "isotope": "49Ti", "quadrupole_coupling_size_MHz": 20.3, "highest_NQR_line_MHz": 4.16}, "Ti2": {"Vzz_1e21_V_per_m2": -2.9, "asymmetry": 0.54, "isotope": "49Ti", "quadrupole_coupling_size_MHz": 17.3, "highest_NQR_line_MHz": 3.6}, "Ti3": {"Vzz_1e21_V_per_m2": -2.83, "asymmetry": 0.61, "isotope": "49Ti", "quadrupole_coupling_size_MHz": 16.9, "highest_NQR_line_MHz": 3.48}, "P1": {"Vzz_1e21_V_per_m2": -3.31, "asymmetry": 0.27}, "P2": {"Vzz_1e21_V_per_m2": 2.04, "asymmetry": 0.66}, "P3": {"Vzz_1e21_V_per_m2": -3.33, "asymmetry": 0.3}, "P4": {"Vzz_1e21_V_per_m2": -3.96, "asymmetry": 0.12}, "P5": {"Vzz_1e21_V_per_m2": -3.41, "asymmetry": 0.5}, "P6": {"Vzz_1e21_V_per_m2": -2.18, "asymmetry": 0.77}, "O1": {"Vzz_1e21_V_per_m2": 9.74, "asymmetry": 0.75, "isotope": "17O", "quadrupole_coupling_size_MHz": 6.03, "highest_NQR_line_MHz": 1.66}, "O2": {"Vzz_1e21_V_per_m2": 10.7, "asymmetry": 0.54, "isotope": "17O", "quadrupole_coupling_size_MHz": 6.62, "highest_NQR_line_MHz": 1.89}, "O3": {"Vzz_1e21_V_per_m2": 9.67, "asymmetry": 0.83, "isotope": "17O", "quadrupole_coupling_size_MHz": 5.98, "highest_NQR_line_MHz": 1.63}, "O4": {"Vzz_1e21_V_per_m2": 9.37, "asymmetry": 0.55, "isotope": "17O", "quadrupole_coupling_size_MHz": 5.8, "highest_NQR_line_MHz": 1.65}, "O5": {"Vzz_1e21_V_per_m2": 9.87, "asymmetry": 0.08, "isotope": "17O", "quadrupole_coupling_size_MHz": 6.11, "highest_NQR_line_MHz": 1.83}, "O6": {"Vzz_1e21_V_per_m2": 9.85, "asymmetry": 0.07, "isotope": "17O", "quadrupole_coupling_size_MHz": 6.1, "highest_NQR_line_MHz": 1.83}, "O7": {"Vzz_1e21_V_per_m2": 9.96, "asymmetry": 0.95, "isotope": "17O", "quadrupole_coupling_size_MHz": 6.17, "highest_NQR_line_MHz": 1.65}, "O8": {"Vzz_1e21_V_per_m2": 9.21, "asymmetry": 0.46, "isotope": "17O", "quadrupole_coupling_size_MHz": 5.7, "highest_NQR_line_MHz": 1.65}, "O9": {"Vzz_1e21_V_per_m2": 10.2, "asymmetry": 0.24, "isotope": "17O", "quadrupole_coupling_size_MHz": 6.28, "highest_NQR_line_MHz": 1.86}, "O10": {"Vzz_1e21_V_per_m2": 9.74, "asymmetry": 0.01, "isotope": "17O", "quadrupole_coupling_size_MHz": 6.03, "highest_NQR_line_MHz": 1.81}, "O11": {"Vzz_1e21_V_per_m2": 9.0, "asymmetry": 0.17, "isotope": "17O", "quadrupole_coupling_size_MHz": 5.57, "highest_NQR_line_MHz": 1.66}, "O12": {"Vzz_1e21_V_per_m2": 9.65, "asymmetry": 0.21, "isotope": "17O", "quadrupole_coupling_size_MHz": 5.97, "highest_NQR_line_MHz": 1.78}, "O13": {"Vzz_1e21_V_per_m2": 9.46, "asymmetry": 0.05, "isotope": "17O", "quadrupole_coupling_size_MHz": 5.86, "highest_NQR_line_MHz": 1.76}, "O14": {"Vzz_1e21_V_per_m2": 9.98, "asymmetry": 0.06, "isotope": "17O", "quadrupole_coupling_size_MHz": 6.18, "highest_NQR_line_MHz": 1.85}, "O15": {"Vzz_1e21_V_per_m2": 9.92, "asymmetry": 0.19, "isotope": "17O", "quadrupole_coupling_size_MHz": 6.14, "highest_NQR_line_MHz": 1.83}, "O16": {"Vzz_1e21_V_per_m2": 8.82, "asymmetry": 0.2, "isotope": "17O", "quadrupole_coupling_size_MHz": 5.46, "highest_NQR_line_MHz": 1.62}, "O17": {"Vzz_1e21_V_per_m2": 9.54, "asymmetry": 0.4, "isotope": "17O", "quadrupole_coupling_size_MHz": 5.91, "highest_NQR_line_MHz": 1.72}, "O18": {"Vzz_1e21_V_per_m2": 9.85, "asymmetry": 0.86, "isotope": "17O", "quadrupole_coupling_size_MHz": 6.1, "highest_NQR_line_MHz": 1.65}, "O19": {"Vzz_1e21_V_per_m2": 9.63, "asymmetry": 0.09, "isotope": "17O", "quadrupole_coupling_size_MHz": 5.96, "highest_NQR_line_MHz": 1.78}, "O20": {"Vzz_1e21_V_per_m2": 9.5, "asymmetry": 0.16, "isotope": "17O", "quadrupole_coupling_size_MHz": 5.88, "highest_NQR_line_MHz": 1.76}, "O21": {"Vzz_1e21_V_per_m2": 9.41, "asymmetry": 0.41, "isotope": "17O", "quadrupole_coupling_size_MHz": 5.82, "highest_NQR_line_MHz": 1.69}, "O22": {"Vzz_1e21_V_per_m2": 10.4, "asymmetry": 0.52, "isotope": "17O", "quadrupole_coupling_size_MHz": 6.46, "highest_NQR_line_MHz": 1.85}, "O23": {"Vzz_1e21_V_per_m2": 9.69, "asymmetry": 0.9, "isotope": "17O", "quadrupole_coupling_size_MHz": 6.0, "highest_NQR_line_MHz": 1.61}, "O24": {"Vzz_1e21_V_per_m2": 9.69, "asymmetry": 0.89, "isotope": "17O", "quadrupole_coupling_size_MHz": 6.0, "highest_NQR_line_MHz": 1.62}}}, "structure": {"cell": {"a": 8.322, "b": 8.338, "c": 8.569, "alpha": 92.03, "beta": 118.25, "gamma": 118.39}, "sites": [["Cu", "1a", 0, 0, 0], ["Cu", "1a", 0.0038, 0.501, 0.5068], ["Co", "1a", 0.7205, 0.1365, 0.8631], ["Ti", "1a", 0.2967, 0.8625, 0.1539], ["Ti", "1a", 0.3008, 0.3587, 0.656], ["Ti", "1a", 0.715, 0.6431, 0.3573], ["P", "1a", 0.2148, 0.9525, 0.7581], ["P", "1a", 0.2191, 0.4469, 0.9717], ["P", "1a", 0.4853, 0.7443, 0.5394], ["P", "1a", 0.5316, 0.2528, 0.4735], ["P", "1a", 0.8008, 0.5556, 0.0401], ["P", "1a", 0.8042, 0.0473, 0.2604], ["O", "1a", 0.0229, 0.7553, 0.5947], ["O", "1a", 0.0552, 0.2541, 0.9683], ["O", "1a", 0.1803, 0.9521, 0.9218], ["O", "1a", 0.1819, 0.432, 0.7767], ["O", "1a", 0.2029, 0.1199, 0.693], ["O", "1a", 0.2069, 0.6178, 0.0236], ["O", "1a", 0.3025, 0.5849, 0.5594], ["O", "1a", 0.343, 0.0946, 0.2786], ["O", "1a", 0.3687, 0.8109, 0.3836], ["O", "1a", 0.416, 0.3235, 0.5257], ["O", "1a", 0.425, 0.9746, 0.817], ["O", "1a", 0.4497, 0.4989, 0.1193], ["O", "1a", 0.5719, 0.654, 0.4679], ["O", "1a", 0.5766, 0.0055, 0.1934], ["O", "1a", 0.5769, 0.5154, 0.883], ["O", "1a", 0.6559, 0.1946, 0.621], ["O", "1a", 0.6777, 0.897, 0.7277], ["O", "1a", 0.6992, 0.4139, 0.4385], ["O", "1a", 0.82, 0.8916, 0.3437], ["O", "1a", 0.8281, 0.3987, 0.0022], ["O", "1a", 0.837, 0.5868, 0.2354], ["O", "1a", 0.839, 0.0415, 0.1024], ["O", "1a", 0.976, 0.757, 0.0531], ["O", "1a", 0.9773, 0.246, 0.421]], "relaxed_in": "r²SCAN+U (U = 3 eV on Cu, 2.3 eV on Co and 1.4 eV on Ti)", "starting_structure": "a calculated one from the Materials Project"}, "ground_state": {"method": "r²SCAN+U", "program": "dft", "energy_above_hull_meV_per_atom": 45, "magnetic_order": "antiferromagnetic", "kind_of_order_is_decided_in_this_method": false}, "notes_on_the_results": {"notes": ["By Löwdin's projections, Cu1's d orbitals hold 9.19 electrons, and dxy + dx²−y² − (dxz + dyz)/2 − dz² is −0.73, with z along the axis of Vzz; Cu2's d orbitals hold 9.22 electrons, and dxy + dx²−y² − (dxz + dyz)/2 − dz² is −0.69, with z along the axis of Vzz. These counts move charge from anions to cations, so they compare only between sites with like neighbours, and to about 0.03 electron. A positive imbalance makes Vzz more positive, but uneven p orbitals, which aren't counted, often outweigh it.", "Where the asymmetry is near 1, Vzz's sign and axis say little.", "The remaining notes are on the crystal's structure and ground state.", "The crystal's relaxation began in space group R3 with 36 atoms in the primitive cell, and didn't keep that symmetry.", "The magnetic order is undecided, since the lowest states are too close to rank with confidence.", "The electrons with a U may settle in several states, and the search for others didn't end, so a lower one may have been missed."]}, "run_times": {"this_property": ["r²SCAN+U single point with electric field gradients, with its SCF unconverged (72 atoms, 60 k-points, spin-polarised): 29 min on 16 vCPUs (AMD EPYC).", "r²SCAN+U single point with electric field gradients (72 atoms, 60 k-points, spin-polarised): 14 min on 16 vCPUs (AMD EPYC).", "r²SCAN+U single point, with its SCF unconverged (72 atoms, 60 k-points, spin-polarised): 34 min on 16 vCPUs (AMD EPYC).", "r²SCAN+U single point (72 atoms, 60 k-points, spin-polarised): 16 min on 32 vCPUs (AMD EPYC).", "Together these used 29 vCPU-hours."]}}